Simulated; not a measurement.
{"formula": "Na3Cd2AsO6", "space_group": "C2/m", "property": "point defect", "of": {"defect": "Na on Cd's site"}, "method": {"name": "HSE06 supercell at one k-point, with the atoms held where r²SCAN left them after a search in PBEsol, and corrected for its size", "program": "VASP 6.6.1, with our DFT code for the band gap and the permittivities, and pydefect 0.10.1 for the correction"}, "notes": ["Charges from +1 to −1 were calculated, in a supercell of 72 atoms whose images lie 9.6 Å apart. There, at one mean-value k-point, away from Γ, VASP relaxed nine defect structures with PBEsol, and then, with r²SCAN, the best at each charge that the defect held. A relaxation stops, often at its first step in the second functional, once it is predicted to gain under 4 meV more in the first or 8 meV in the second, and that gain is counted. One that runs out of steps may have up to 50 meV left. The size correction (after Kumagai and Oba) uses a static permittivity of 8.1 to 16.6 by axis.", "Only the nearest neighbours are listed, so longer bonds may be left out.", "The remaining notes are on the crystal's structure and ground state.", "The gap of an oxide of Zn, Cd, In or tetravalent Sn in r²SCAN is often half the real one."], "caution": "Some of these results are doubtful; see the notes after them.", "structure": {"cell": {"a": 5.585, "b": 9.633, "c": 5.664, "beta": 110.02}, "sites": [["Na", "2a", 0, 0, 0], ["Na", "4g", 0, 0.3356, 0], ["Cd", "4h", 0, 0.1672, 0.5], ["As", "2d", 0, 0.5, 0.5], ["O", "4i", 0.2926, 0, 0.6979], ["O", "8j", 0.2076, 0.3612, 0.7089]], "relaxed_in": "r²SCAN", "starting_structure": "a calculated one from the Open Quantum Materials Database"}, "values": {"host_band_gap_eV": 2.97, "stable_charges": [0, -1], "transition_levels": [{"charges": "0/-1", "above_valence_band_eV": null, "below_conduction_band_eV": null}]}, "ground_state": {"method": "r²SCAN", "program": "our DFT code", "energy_above_hull_meV_per_atom": 96, "magnetic_order": "none"}, "notes_on_the_results": {"notes": ["VASP then ran HSE06 on three of the defect's structures and on the perfect cell, with the atoms held. Those are the states that were stable in r²SCAN or might become so, and the hybrid hasn't tested any other charge. The valence-band top is the perfect cell's highest level, moved by r²SCAN's step from its k-point to the true top, and the gap of 3.0 eV is HSE06's by our DFT code.", "A carrier is widely spread in the hybrid. In so small a cell its exchange with itself and the size correction then make its level too deep, so that isn't settled. In our tests such acceptors came out 0.15 to 0.35 eV deeper than measured.", "As the Fermi level rises through the gap, the defect's charge goes from 0 to −1. (0/−1) isn't settled, and came out 0.55 eV above the valence-band top and 2.41 eV below the conduction-band bottom. No positive state was found to be stable in the gap (though the crossing (+1/0) lies only 0.10 eV inside the valence band).", "Counting from the valence-band top, the study from r²SCAN's energies, in the same gap, has (+1/0) not settled; (0/−1) not settled. Not all of that study's levels are settled.", "At a charge of −1, it has 6 O at 2.32 to 2.37 Å, where Cd had 6 O at 2.29 to 2.34 Å. At a charge of 0, with one unpaired electron and 71% of the atoms' spin on six O, it has 6 O at 2.33 to 2.38 Å, where Cd had 6 O at 2.29 to 2.34 Å.", "At a charge of 0, HSE06 leaves a force of 0.8 eV/Å, net of any in the perfect cell, on an atom, so that state might gain up to some tenths of an eV by relaxing. At a charge of 0 a carrier has a wide orbital, which in so small a cell gains up to 0.15 eV too much by exchange with itself, so it may be bound that much less. At a charge of 0 the structure wasn't relaxed in the hybrid, and may spread the hole too far in so polar a crystal, so its level may be deeper.", "HSE06 often makes so wide a gap too narrow, by a few tenths of an eV or, in the widest, by over 2 eV, so levels may lie further from one edge or both than is given, and one just inside the true gap may be missed."], "on_the_method": {"known_error": "This sort of defect wasn't checked systematically, but donors' levels deeper than 0.1 eV were 0.3 eV from measured ones on average, and anion vacancies' 0.5 eV."}}, "run_times": {"this_property": ["Our DFT code, r²SCAN single point (12 atoms, 4×4×4 k-mesh): 8 s on 4 vCPUs (Intel Xeon).", "Our DFT code, HSE06 single point with band energies (12 atoms, 4×4×4 k-mesh, bands at 2 k-points): 63 s on 16 vCPUs (Intel Xeon).", "Our DFT code, r²SCAN single point with band energies (12 atoms, 135 k-points, bands at 4 k-points): 12 s on 4 vCPUs (Intel Xeon).", "Our DFT code, r²SCAN DFPT Γ-point phonons, permittivity and Born charges with their ground state (12 atoms, 96 k-points, further k-points of its own for the field's response): 64 s on 16 vCPUs (Intel Xeon).", "pydefect, finite-size charge corrections, 20 runs: 2 to 6 s each on 4 vCPUs (AMD EPYC), summing to 60 s.", "Its runs, timed or not, include those on the perfect crystal, and the semilocal search for the defect's structures."]}}